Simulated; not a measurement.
{"formula": "AlSb", "crystal": "AlSb", "space_group": "F-43m", "property": "how much a point defect lowers the lattice thermal conductivity", "of": {"defect": "La on Al's site", "site": "4a (0, 0, 0)", "charge": 0, "unpaired_electrons": 0, "guest's_distance_from_that_site_in_r²SCAN_Å": 1.14, "masses_amu": {"La": 138.9, "Al": 27.0}, "1e20_per_cm3_as_percent_of_the_atoms": 0.3}, "series": ["Defects on Al's site in AlSb, at a charge of 0, as scatterers of heat", "La on Al's site in AlSb, at each charge, as a scatterer of heat", "La on Al's site in different crystals, at a charge of 0, as a scatterer of heat"], "method": {"programs": "VASP 6.6.1 for the forces, phono3py 4.13 for three-phonon scattering and the Boltzmann equation, FourPhonon 1.3 for four-phonon scattering, and our own scripts for the sum over the three lowest branches, isotope scattering (by Tamura's formula), relaxations, force constants and T-matrix", "steps": ["The defect's spin and starting structure were taken from a separate search of ours in VASP, among several structures. By that search's energies in r²SCAN+rVV10, set against HSE06's band edges, this is its stable charge for Fermi levels from 0.05 to 1.76 eV above the valence-band top, in a gap of 1.76 eV.", "It was relaxed in r²SCAN in supercells of 64 and 216 sites, and from r²SCAN's structure in HSE06 and in PBEsol in 64, each at that method's own lattice constants. Since one k-point can distort a defect in the small supercell, r²SCAN relaxed it there with 4 symmetric ones, and the force that one alone then leaves was taken out of the other two methods' relaxations. Its distances and stretching constants are given for the large supercell in r²SCAN, and for the small one in the other two.", "In each of those, force constants were calculated for the guest and its first neighbours, and for any far-moved or spin-bearing atoms and their neighbours, by moves of ±0.02 Å, with symmetry used for equivalent atoms. In r²SCAN's small supercell that was done for the nearest 20 atoms, out to about the second neighbours, and every method takes the outer ones' part from there. HSE06 and PBEsol take the change from the small supercell to the large one from r²SCAN. Further out, to about 12 Å, the change in the force constants comes from the defect's strain and the pure crystal's third-order constants.", "Each phonon's rate of scattering is the T-matrix's, which holds to all orders for one defect in an endless crystal (after Mingo and others, 2010). It's averaged over the defect's orientations, multiplied by the concentration, and added to the phonon's other rates. A rate that is given for a frequency is a weighted mean over the phonons within about 12% of it, each scaled to it as the fourth power (or within about 20% and as the square, for the pure crystal's). So near a sharp resonance it can be far from the rate at that very frequency. Mass and bonds interfere, so their separate parts don't add up to the whole. A resonance here is a frequency at which one scattering channel's phase shift rises through an odd multiple of π/2, where that channel scatters as strongly as it can. It may be sharp or very broad, and is counted only if the shift goes on by at least 0.1π before it falls back. The shifts are found with the crystal's spectrum smoothed over about 0.2% of its highest frequency, so a resonance that needs a sharper feature of that spectrum, such as a flat band's edge, isn't counted. In 200 tests on coarser grids of frequencies and wavevectors, 96% gave the same result within 3%. In the others the lowest resonance moved by up to 60%, or was found on only one grid.", "The pure crystal was relaxed in each method, at 0 K and with no thermal expansion. HSE06's was relaxed in r²SCAN with the hybrid's change in the forces and stress added, as found in a supercell of 64 atoms.", "Its harmonic force constants come from moving each atom by ±0.02 Å, in r²SCAN in a supercell of 216 atoms. HSE06's and PBEsol's are those, plus the method's own difference from r²SCAN in 64 atoms. Each supercell has one k-point, away from Γ, and a cutoff of 420 eV. The dipoles' long-range part has VASP's Born charges in PBEsol, and the electronic permittivity in r²SCAN from our DFT code. It's multiplied by 1.05 in HSE06 and 0.91 in PBEsol, as fitted to their distant force constants.", "Its third- and fourth-order constants were fitted to the forces in small, randomly shaken supercells, in r²SCAN and in PBEsol. HSE06 has no fit of its own. It takes r²SCAN's, with the third order multiplied by 1.04, the ratio of the two methods' cubic forces in one shaken supercell.", "The conductivity is the lattice's alone, with three-phonon, four-phonon and natural isotope scattering, and is a mean over directions unless one is named. Relaxation times were summed over a mesh of 29,791 wavevectors, except in the three lowest branches, which our own script summed over 6,000 distinct ones that crowd towards Γ. There the three- and four-phonon rates are interpolated, with the three-phonon ones near Γ calculated on meshes two and four times as fine. For longer waves than were calculated, both are taken to fall as the square of the frequency. What the full solution of the Boltzmann equation adds to the relaxation times' result was taken from a mesh of 9,261 wavevectors, and the tunnelling between branches was added."], "known_error": "This method missed our pass mark against measurements at 300 K. For 11 impurities that give few free carriers, r²SCAN's added thermal resistivity is typically off by a factor of 1.6, either way, where the mark was 1.5. The worst three are off by 2.5 to 3, and the conductivity itself typically by 22%. Of 21 pairs of their samples that differ clearly, 15 are in the right order. A twelfth impurity gave no result. The change in the force constants is cut off beyond the nearest atoms, in every method alike. Against r²SCAN's own forces for a frozen sound wave, on ten dopants, that put the bonds' part of the scattering off by about 10% in the middle of the acoustic band, and by a typical factor of 1.5 (2.7 at worst) at the lowest frequencies tested, either way. Against published calculations of 12 defects, r²SCAN's added resistivity is within 40% for nine. For three shallow dopants it's about two to four times smaller than theirs, which we haven't explained."}, "results": {"r²SCAN": {"mean_conductivity_at_300_K_W_per_m_K": {"pure": 62.6, "1e17 per cm³": 61.9, "1e18 per cm³": 57.4, "1e19 per cm³": 38.2, "1e20 per cm³": 13.6, "1e21 per cm³": 4.31}, "defects_per_cm3_that_lower_it_by": {"a tenth": 1.3e+18, "half": 1.7e+19}, "with_1e20_defects_per_cm3": {"fall_at_300_K_percent": 78, "added_thermal_resistivity_at_300_K_m_K_per_kW": 58, "conductivity_at_300_K_with_part_of_the_scattering_W_per_m_K": {"the change of mass alone": 31.1, "the change of the bonds alone": 16.6}, "other_conductivities_W_per_m_K": {"at 200 K": {"pure": 104, "with_defects": 17.4}, "at 400 K": {"pure": 42.9, "with_defects": 11.5}, "at 600 K": {"pure": 25.1, "with_defects": 8.95}, "with boundaries that limit free paths to 20 nm, at 300 K": {"pure": 6.33, "with_defects": 3.6}, "with boundaries that limit free paths to 100 nm, at 300 K": {"pure": 17.9, "with_defects": 6.13}, "with boundaries that limit free paths to 1000 nm, at 300 K": {"pure": 42.6, "with_defects": 8.68}}, "below_which_half_of_the_heat_is_carried_by_relaxation_times_at_300_K": {"frequency_THz": {"pure": 1.9}, "free_path_nm": {"pure": 350}}, "mean_scattering_rates_of_phonons_at_300_K_per_ns": {"0.5 THz": {"by_their_mass_alone": 0.063, "in_the_pure_crystal": 1.5}, "1 THz": {"by_their_mass_alone": 1.9, "in_the_pure_crystal": 2.8}, "1.5 THz": {"by_their_mass_alone": 44, "in_the_pure_crystal": 8.6}, "2 THz": {"by_their_mass_alone": 39, "in_the_pure_crystal": 19}, "3 THz": {"by_their_mass_alone": 20, "in_the_pure_crystal": 14}}}, "lowest_resonance": {"frequency_THz": 0.87}, "the_guest's_neighbours": [{"to": "3 Sb", "distance_Å": 3.02, "stretching_constant_eV_per_Å2": 6.0}, {"to": "1 Sb", "distance_Å": 3.43, "stretching_constant_eV_per_Å2": 1.4}], "Al's_neighbours_in_the_pure_crystal": [{"to": "4 Sb", "distance_Å": 2.68, "stretching_constant_eV_per_Å2": 5.0}], "principal_stiffnesses_against_moving_that_atom_alone_eV_per_Å2": {"La": [1.8, 10.1, 10.1], "Al in the pure crystal": [8.2, 8.2, 8.2]}}, "PBEsol": {"mean_conductivity_at_300_K_W_per_m_K": {"pure": 40.7, "1e17 per cm³": 40.2, "1e18 per cm³": 37.3, "1e19 per cm³": 26.9, "1e20 per cm³": 12.1, "1e21 per cm³": 4.24}, "defects_per_cm3_that_lower_it_by": {"a tenth": 1.3e+18, "half": 2.7e+19}, "with_1e20_defects_per_cm3": {"fall_at_300_K_percent": 70, "added_thermal_resistivity_at_300_K_m_K_per_kW": 58, "conductivity_at_300_K_with_part_of_the_scattering_W_per_m_K": {"the change of mass alone": 23.6, "the change of the bonds alone": 14.0}, "other_conductivities_W_per_m_K": {"at 200 K": {"pure": 68.7, "with_defects": 16.2}, "at 400 K": {"pure": 28.0, "with_defects": 9.91}, "at 600 K": {"pure": 16.6, "with_defects": 7.38}, "with boundaries that limit free paths to 20 nm, at 300 K": {"pure": 5.02, "with_defects": 2.94}, "with boundaries that limit free paths to 100 nm, at 300 K": {"pure": 12.2, "with_defects": 4.76}, "with boundaries that limit free paths to 1000 nm, at 300 K": {"pure": 25.9, "with_defects": 7.21}}, "below_which_half_of_the_heat_is_carried_by_relaxation_times_at_300_K": {"frequency_THz": {"pure": 1.3}, "free_path_nm": {"pure": 400}}, "mean_scattering_rates_of_phonons_at_300_K_per_ns": {"0.5 THz": {"by_their_mass_alone": 0.08, "in_the_pure_crystal": 1.7}, "1 THz": {"by_their_mass_alone": 3.0, "in_the_pure_crystal": 3.1}, "1.5 THz": {"by_their_mass_alone": 51, "in_the_pure_crystal": 17}, "2 THz": {"by_their_mass_alone": 22, "in_the_pure_crystal": 35}, "3 THz": {"by_their_mass_alone": 6.2, "in_the_pure_crystal": 35}}}, "lowest_resonance": {"frequency_THz": 1.1}, "the_guest's_neighbours": [{"to": "3 Sb", "distance_Å": 3.0, "stretching_constant_eV_per_Å2": 5.7}, {"to": "3 Al", "distance_Å": 3.39, "stretching_constant_eV_per_Å2": 1.4}, {"to": "1 Sb", "distance_Å": 3.59, "stretching_constant_eV_per_Å2": 0.3}], "Al's_neighbours_in_the_pure_crystal": [{"to": "4 Sb", "distance_Å": 2.67, "stretching_constant_eV_per_Å2": 5.0}], "principal_stiffnesses_against_moving_that_atom_alone_eV_per_Å2": {"La": [2.4, 9.0, 9.0], "Al in the pure crystal": [7.9, 7.9, 7.9]}}}, "structure": {"host": {"cell_in_Å": {"r²SCAN": {"a": 6.184}, "PBEsol": {"a": 6.169}}, "sites_in_r²SCAN": [["Al", "4a", 0.0, 0.0, 0.0], ["Sb", "4c", 0.25, 0.25, 0.25]], "starting_structure": "a measured one from the Crystallography Open Database"}, "the_guest's_place_in_r²SCAN_as_fractions_of_the_cell": [0.893, 0.893, 0.893], "nearby_atoms_in_r²SCAN_in_Å_from_the_guest_with_x_along_a_and_y_in_the_plane_of_a_and_b": [["La", 0.0, 0.0, 0.0], ["Sb", -1.08, -1.08, 2.61], ["Sb", -1.08, 2.61, -1.08], ["Sb", 2.61, -1.08, -1.08], ["Sb", 1.98, 1.98, 1.98], ["Al", -2.48, -2.48, 0.81], ["Al", -2.48, 0.81, -2.48], ["Al", 0.81, -2.48, -2.48], ["Sb", -3.89, -0.84, -0.83], ["Sb", -0.84, -3.89, -0.83], ["Sb", -0.84, -0.84, -3.89], ["Al", 0.69, 3.89, -2.54], ["Al", 0.69, -2.54, 3.89], ["Al", 3.89, -2.54, 0.69], ["Al", 3.89, 0.69, -2.54], ["Al", -2.54, 3.89, 0.69], ["Al", -2.54, 0.69, 3.89]]}, "notes": {"on all the methods": ["These values are for this defect alone, spread at random, with no clusters or precipitates. The higher concentrations may be far more than the crystal can dissolve.", "In r²SCAN the guest has moved 1.1 Å off the site of the Al that it replaces, so it isn't a plain substitution, and is more like an interstitial beside a vacancy.", "Spin–orbit coupling is left out.", "In r²SCAN, the added resistivity at 1e20 per cm³ changes by 1.6% without the finest mesh of wavevectors, by relaxation times, and by 0.54% if the second neighbours' own force constants come from the strain alone.", "The pure crystal's own force constants and scattering rates were calculated once beforehand, in 218 core-hours, which the runs below leave out."], "on r²SCAN": ["The guest is held so loosely that it would move by 0.21 Å (root mean square) along its softest direction at 300 K, against 0.10 Å in the pure crystal. Harmonic force constants describe that poorly, so these values are rough.", "Left free, it lost some of the symmetry of r²SCAN's structure in the small supercell, but gained only 2 meV by that. The single k-point lacks that symmetry too and is the likely cause, so it was relaxed again with the symmetry held, and that is the structure used."], "on HSE06": ["The guest is held so loosely that it would move by 0.25 Å (root mean square) along its softest direction at 300 K, against 0.10 Å in the pure crystal. Harmonic force constants describe that poorly, so these values are rough."], "on PBEsol": ["Left free, it lost some of the symmetry of r²SCAN's structure in the small supercell, but gained only 1 meV by that. The single k-point lacks that symmetry too and is the likely cause, so it was relaxed again with the symmetry held, and that is the structure used."]}, "run_times": ["r²SCAN relaxation in VASP, 7 runs (64 to 216 atoms): 252 to 2,506 s each on 32 vCPUs (AMD EPYC, Intel Xeon).", "r²SCAN relaxation in VASP (64 atoms): 122 s on 16 vCPUs (AMD EPYC).", "r²SCAN force constants in VASP (64 atoms): 1,813 s on 16 vCPUs (AMD EPYC).", "the change in the force constants, and the supercell's stability, 4 runs: 1 to 2 s each on 4 vCPUs (AMD EPYC, Intel Xeon).", "r²SCAN force constants in VASP, 6 runs (216 atoms): 1,458 to 4,347 s each on 32 vCPUs (AMD EPYC).", "the T-matrix, and the Boltzmann equation in phono3py, 3 runs: 273 to 420 s each on 16 vCPUs (AMD EPYC, Intel Xeon).", "the scattering's phase shifts, for any resonances, 3 runs: 65 to 80 s each on 16 vCPUs (AMD EPYC).", "HSE06 relaxation in VASP (64 atoms): 795 s on 16 vCPUs (AMD EPYC).", "HSE06 force constants in VASP, 2 runs (64 atoms): 2,313 to 2,544 s each on 16 vCPUs (AMD EPYC).", "PBEsol relaxation in VASP, 2 runs (64 atoms): 155 to 212 s each on 16 vCPUs (AMD EPYC, Intel Xeon).", "PBEsol force constants in VASP (64 atoms): 471 s on 16 vCPUs (Intel Xeon)."]}